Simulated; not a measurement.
{"formula": "Li2MnBr6", "space_group": "P-31m", "property": "magnetocrystalline anisotropy and orbital moments", "method": {"name": "r²SCAN with spin–orbit coupling, in the projected form, by second variation", "program": "dft", "known_error": "On insulators with first-row d³ or high-spin d⁵ ions in our tests, it missed the measured anisotropy by up to 0.35 meV per magnetic atom. On eight of those in the DFT code, second variation missed by up to 0.13 meV, which was half of that crystal's measured value, and gave the wrong sign for one with a tiny anisotropy. r²SCAN has no unique form for spins that can tilt. On 60 random magnets with small cells, in the DFT code but with older PAW data and coarser k-meshes, the spin–orbit part in its multicollinear form, which we trust less, differed from the projected form's by a median of 21%, and had the other sign for 6. In the projected form, second variation came within 10% of self-consistent runs for 56 of the 58 of those that had both."}, "notes": ["None of the insulators with first-row d³ or high-spin d⁵ ions that we set against measurement had a measured anisotropy over 0.3 meV per magnetic atom. Where the calculated one was larger, PBE and r²SCAN have differed by as much as a factor of two or three.", "The anisotropy is for 0 K, and includes the dipolar energy. We haven't tested the orbital moments against measurements.", "The remaining notes are on the crystal's structure and ground state.", "Another structure of this formula, one from our own calculations in space group R-3, lies 7 meV per atom below the crystal.", "In our tests on five chlorides and bromides, the gap in r²SCAN with a U was up to 1.5 eV too narrow.", "r²SCAN+U+rVV10 can choose the wrong magnetic order, or give one to a crystal that really has none."], "structure": {"cell": {"a": 6.477, "c": 6.21}, "sites": [["Li", "2c", "1/3", "2/3", 0], ["Mn", "1a", 0, 0, 0], ["Br", "6k", 0.3111, 0, 0.2337]], "relaxed_in": "r²SCAN+U+rVV10 (U = 1.7 eV on Mn)", "starting_structure": "a guess, made by putting other elements into another crystal's structure, and relaxing or resizing it with learned potentials"}, "values": {"anisotropy_constant_MJ_per_m3": -0.26, "anisotropy_energy_meV_per_magnetic_atom": -0.37, "easy_plane_at_right_angles_to": "c", "direction_is_clear_of_the_known_error": true, "spin_magnetisation_T": 0.15, "orbital_moments_μB": {"spins along c": {"Mn": 0.042, "Br": 0.011}, "spins along [1 −1 0]": {"Mn": 0.047, "Br": 0.012}}}, "ground_state": {"method": "r²SCAN+U+rVV10", "program": "dft", "energy_above_hull_meV_per_atom": 66, "magnetic_order": "ferromagnetic"}, "notes_on_the_results": {"notes": ["Spin–orbit coupling is added to the collinear state by second variation. In r²SCAN the spin moments within atomic spheres are Mn 3.24, Br −0.05 μB. This calculation leaves out the U, so its moments and gap differ from the ground state's. Without spin–orbit coupling, and on a rough k-mesh, the gap is about 0.9 eV.", "The spins lie in the plane at right angles to c. Along c they cost 0.371 meV per magnetic atom more, so K = −0.264 MJ/m³, to within about 0.002 from the k-points and their smearing.", "In meV per magnetic atom, the energy along [1 −1 0] less that along c is made of −0.370 from spin–orbit coupling in second variation and −0.001 from the dipolar fields between the atoms (without a sample's shape). Half the change in each element's spin–orbit energy is Li +0.000, Mn +0.039, Br −0.394. That splits what two elements cause together equally between them, and would add up to the first part if second order were exact.", "Orbital moments are means over a site's atoms, projected on orthogonalised (Löwdin) atomic orbitals, in second variation, and positive where parallel to the atom's spin.", "The anisotropy field 2|K|/M would be 4.3 T, but no field, magnetic hardness or energy product is given as a value where μ₀M is under 0.2 T.", "The dipolar part is summed over the spin density of the run without spin–orbit coupling. It leaves out each atom's field on itself, taking an atom to be all the points that lie nearest to it.", "In its projected form, r²SCAN sees the spin density only along the direction that is being tested, so a tilt of the spins away from that direction has no exchange field.", "The finest k-mesh has 648 points, with a smearing of 0.05 eV. The directions are compared by their free energies at that smearing. The PAW data and the cutoff, of 528 eV, are the defaults of the DFT code."]}, "run_times": {"this_property": ["r²SCAN single point (9 atoms, 81 k-points, spin-polarised): 12 s on 4 vCPUs (Intel Xeon).", "NumPy and SciPy, dipolar sum over the spin density: 9 s on 4 vCPUs (Intel Xeon).", "r²SCAN single point with force-theorem magnetic anisotropy, continued from the converged state (9 atoms, 81 k-points, 648-point k-mesh for the non-self-consistent bands, spin-polarised): 95 s on 4 vCPUs (Intel Xeon).", "Together these used 7.7 vCPU-minutes."]}}